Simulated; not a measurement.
{"formula": "Li4Fe2SiO7", "space_group": "P-1", "property": "relaxed structure and formation energy", "method": {"name": "r²SCAN+U (U = 2.5 eV on Fe)", "program": "dft", "known_error": "On oxides and halides with a U in our tests, it missed measured formation enthalpies by 0.03 eV per atom and volumes by 1% on average. Its competing phases and elements may have used any of our builds. Put on one zero, their energies agreed within 0.13 meV per atom in nine of ten, but about one magnetic run in fifty ended in another state."}, "notes": ["A learned potential took the relaxation's first steps, and DFT finished it. No distortion of lower symmetry was looked for, except any that an order of spins or orbitals brings, so the crystal may be unstable against one.", "The hull is built from a list of measured and predicted phases of these elements, in the same method. Most of those were relaxed by a learned potential and then loosely by DFT, which in a few left the potential's cell as it was.", "The energies of the metals with a U, and of O₂, F₂ and Cl₂, each have a shift that is fitted to measured formation enthalpies.", "A label such as Li1 counts that element's sites, in the structure's order.", "The formation energy is relative to bcc Li, Fe's fitted energy, diamond Si and O₂'s fitted energy.", "Our list of phases has no other structure of this formula, so none was compared.", "The relaxed crystal is itself among the listed phases, one from the Materials Project.", "Its gap is called direct or indirect in the zone of the magnetic cell, which is twice as large as the crystal's primitive cell and folds its bands.", "In our tests on oxides, the gap in r²SCAN with a U missed measured ones by 0.5 eV on average, and was about as often too wide as too narrow.", "r²SCAN+U can choose the wrong magnetic order, or give one to a crystal that really has none."], "values": {"formation_energy_eV_per_atom": -2.249, "energy_above_hull_meV_per_atom": 68, "band_gap_eV": 2.41, "gap_is_direct": false, "least_direct_gap_eV": 2.53, "density_g_per_cm3": 3.95, "volume_Å3_per_atom": 8.4, "magnetic_order": "antiferromagnetic", "kind_of_order_is_decided_in_this_method": true, "net_moment_μB_per_formula_unit": 0.0, "dimensions_of_bonding": 3, "is_polar": false, "nearest_neighbours_Å": {"Si–O": 1.78, "Fe–O": 1.92, "Li–O": 1.98}, "neighbours": {"Li1": "6 O (5 at 1.98 to 2.06 and 1 at 2.65 Å) and 1 Li at 2.56 Å [LiO₆ octahedron, uneven bonds, angles 78 to 106°; 1 more O at 3.17 Å]", "Li2": "6 O at 1.99 to 2.27 Å [LiO₆ octahedron, uneven bonds, angles 75 to 103°]", "Fe": "6 O at 1.92 to 2.10 Å [FeO₆ octahedron, angles 75 to 98°]", "Si": "6 O (2 at 1.78, 2 at 1.80 and 2 at 1.86 Å) [SiO₆ octahedron]", "O1": "2 Fe at 1.92 Å and 4 Li (2 at 2.01 and 2 at 2.09 Å)", "O2": "1 Si at 1.78 Å, 3 Li (1 at 1.99, 1 at 2.01 and 1 at 2.65 Å) and 2 Fe at 2.05 and 2.10 Å", "O3": "1 Si at 1.80 Å, 4 Li at 1.98 to 2.18 Å and 1 Fe at 1.98 Å", "O4": "1 Si at 1.86 Å, 2 Fe at 2.04 and 2.07 Å and 3 Li (1 at 2.05, 1 at 2.09 and 1 at 2.27 Å)"}, "shortest_distances_of_other_pairs_Å": {"Li–Fe": 2.77, "Li–Si": 2.82, "Fe–Si": 2.89, "Fe–Fe": 2.94}, "lowest_mixture_of_other_formulas": [{"formula": "LiFeO2", "space_group": "I4_1/amd", "share_of_atoms": 0.571, "formation_energy_eV_per_atom": -1.949, "structure_is_from": "the Materials Project"}, {"formula": "Li2SiO3", "space_group": "Cmc2_1", "share_of_atoms": 0.429, "formation_energy_eV_per_atom": -2.808, "structure_is_from": "the Materials Project"}], "energy_above_that_mixture_meV_per_atom": 68}, "structure": {"cell": {"a": 4.913, "b": 4.985, "c": 5.039, "alpha": 95.19, "beta": 100.59, "gamma": 102.01}, "sites": [["Li", "2i", 0.1401, 0.2519, 0.549], ["Li", "2i", 0.4216, 0.8509, 0.7027], ["Fe", "2i", 0.3023, 0.5817, 0.1613], ["Si", "1a", 0, 0, 0], ["O", "1h", 0.5, 0.5, 0.5], ["O", "2i", 0.0616, 0.7, 0.8221], ["O", "2i", 0.1955, 0.9185, 0.308], ["O", "2i", 0.3307, 0.222, 0.9385]], "relaxed_in": "r²SCAN+U (U = 2.5 eV on Fe)", "before_relaxation": {"source": "a calculated one from the Alexandria database", "space_group": "P-1", "cell": {"a": 4.976, "b": 5.04, "c": 5.117, "alpha": 94.79, "beta": 100.77, "gamma": 102.06}, "sites": [["Li", "2i", 0.1421, 0.2523, 0.5484], ["Li", "2i", 0.4218, 0.8469, 0.6989], ["Fe", "2i", 0.3013, 0.582, 0.1573], ["Si", "1a", 0, 0, 0], ["O", "1h", 0.5, 0.5, 0.5], ["O", "2i", 0.0625, 0.7007, 0.8246], ["O", "2i", 0.1947, 0.9169, 0.3064], ["O", "2i", 0.3311, 0.2249, 0.9399]]}}, "notes_on_the_results": {"notes": ["Through its 6 O, each Li shares edges with 6 Li, 4 Fe and 2 Si, and corners with 3 Li (Li–O–Li 160 to 180°), 2 Fe and 1 Si. Through its 6 O, Fe shares edges with 8 Li, 2 Fe and 2 Si, and corners with 4 Li, 1 Fe (Fe–O–Fe 180°) and 1 Si. Through its 6 O, Si shares edges with 8 Li and 4 Fe, and corners with 4 Li and 2 Fe.", "Occupations of the d shells' natural orbitals, out of 1 for each spin, with U = 2.5 eV on Fe: Fe, majority 1.00 × 3, 0.99 × 2 and minority 0.28, 0.25, 0.10 × 2, 0.09."]}, "run_times": {"relaxation_and_ground_state": ["The learned potential PET-OMat, first guess at the structure, which DFT may not use (14 atoms): 7 s on 4 vCPUs (Intel Xeon).", "r²SCAN+U single point, 25 runs (spin-polarised): from 6 s (14 atoms, 96 k-points) to 44 s (28 atoms, 180 k-points) on 16 vCPUs (Intel Xeon), summing to 5.3 min.", "r²SCAN+U single point, 2 runs (14 atoms, 96 k-points): 23 s (light settings) and 31 s (spin-polarised) on 4 vCPUs (Intel Xeon).", "r²SCAN+U relaxation, 2 runs (spin-polarised, 6 steps): 15 s (14 atoms, 96 k-points) and 19 s (28 atoms, 48 k-points) on 16 vCPUs (Intel Xeon).", "r²SCAN+U single point with band energies, 3 runs (28 atoms, 180 k-points, spin-polarised): from 32 s (bands at 30 k-points) to 76 s (bands at 52 k-points) on 16 vCPUs (Intel Xeon), summing to 2.6 min.", "Together these used 2.3 vCPU-hours."]}}